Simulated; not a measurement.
{"property": "how strain changes a hop's barrier", "host": "fcc Al", "formula": "Al", "defect": "an interstitial B", "symbol": "B_i", "method": "Plane-wave PAW DFT, in a supercell of 108 sites with 6×6×6 k-points, Methfessel–Paxton smearing of 0.2 eV and the defect's own symmetry, at 0 K and without vibrations, dispersion or spin–orbit coupling. The starts are the lowest form and the highest saddle of the lowest path for long-range travel that a search with elastic bands had found in r²SCAN, without strain and with an older build. PBEsol relaxed the atoms to 0.005 eV/Å without strain, and to 0.01 at each strain of the series. The saddle, to twice those forces, came from a minimum-mode search on 2×2×2 k-points that tested its curvature and order once but not its ends, and was mostly followed by relaxations across that mode and our own Newton steps along it. r²SCAN and RPBE each moved the atoms again, without strain. Each method has its own lattice and elastic constants, and its cutoff's middle is 390 eV in PBEsol, 450 eV in r²SCAN and 390 eV in RPBE. Each relaxed cell was searched for lower electronic states of that symmetry. A strained one starts from the unstrained structure and magnetic order, so another form may come lower under strain. Dipoles come from the stress less the perfect supercell's, averaged over the defect's own symmetry.", "known_error": "This kind missed its check against measurements. The main methods missed five measured migration volumes, all small and four of them in metals, by 93% of their mean size on average, and one in its sign. PBEsol came within 15% on average of ten activation volumes of diffusion in Cu, Ag, Au and Al, but those are mostly the vacancy's formation. Five interstitials' anisotropies at rest in bcc metals came within 4% on average, though four were measured only as one range. No compound or saddle's anisotropy was checked. The k-mesh suits the barrier and the migration volume, in which its error mostly cancels, but is coarse for each state's own relaxation volume and dipole. ", "definitions": "Strain and stress are positive in tension. The conventional cell's a lies along x and its b in the plane of x and y, and tensors are listed as xx, yy, zz, yz, xz and xy. The elastic dipole is minus the formation energy's slope in the strain, with the atoms' chemical potentials fixed. The relaxation volume is that energy's slope in the pressure, where 1 Å³ is 6.24 meV/GPa. It's the crystal's change of volume at a fixed number of sites. An atom's listed neighbours are only its nearest, and may leave out bonds that are over about a tenth longer. The barrier is the saddle's energy over the lowest form's, which needn't lie beside it, and leaves out the defect's formation. The migration dipole is the saddle's less the mean over the lowest form's orientations, and a positive migration volume means that pressure raises the barrier. Under biaxial strain the crystal is a film on the named plane with a free face, and under uniaxial stress a bar along the named direction with free sides, both by linear elasticity. Slopes are for the printed orientation under each equivalent plane or direction. The series takes at each sign the one that lowers the energy most, as if the defect could turn, and does so for the form and the saddle separately, so it gives the easiest copy of this hop, which needn't be enough for long-range travel. The barrier's slopes hold only while a strain splits the lowest form's orientations by less than kT.", "notes": [], "host_crystal": {"space_group": "Fm-3m", "a_b_c_Å": {"PBEsol": [4.015, 4.015, 4.015], "r²SCAN": [3.994, 3.994, 3.994], "RPBE": [4.065, 4.065, 4.065]}, "volume_per_atom_Å3": {"PBEsol": 16.18, "r²SCAN": 15.93, "RPBE": 16.8}, "bulk_modulus_GPa": {"PBEsol": 82, "r²SCAN": 92, "RPBE": 76}, "elastic_constants_in_PBEsol_GPa": {"C11": 118, "C12": 64, "C44": 36}}, "lowest_form": {"structure_in_PBEsol": {"point_group_within_0.04_Å": "m-3m", "in_words": "One B lies between the sites, with 6 Al at 2.14 Å.", "nearest_atoms_Å": ["B 0.00 0.00 0.00", "Al -2.14 0.00 0.00", "Al 0.00 2.14 0.00", "Al 0.00 0.00 2.14", "Al 0.00 0.00 -2.14", "Al 0.00 -2.14 0.00", "Al 2.14 0.00 0.00"]}, "Bader_charges_and_volumes_in_PBEsol": "B -3.42 e and 21.8 Å³", "elastic_dipole_eV": {"PBEsol": [5.3, 5.3, 5.3, 0.0, 0.0, 0.0], "r²SCAN": [6.3, 6.3, 6.3, 0.0, 0.0, 0.0], "RPBE": [5.0, 5.0, 5.0, 0.0, 0.0, 0.0]}, "relaxation_volume_Å3": {"PBEsol": 10.3, "r²SCAN": 11.0, "RPBE": 10.6}}, "saddle": {"structure_in_PBEsol": {"point_group_within_0.04_Å": "mmm", "in_words": "One B lies between the sites, with 2 Al at 1.99 Å and 4 Al at 2.31 Å. The host's other largest moves are Al by 0.57 Å and Al by 0.57 Å.", "nearest_atoms_Å": ["B 0.00 0.00 0.00", "Al -1.41 1.41 0.00", "Al 1.41 -1.41 0.00", "Al -0.97 -0.97 1.86", "Al -0.97 -0.97 -1.86", "Al 0.97 0.97 -1.86", "Al 0.97 0.97 1.86"]}, "Bader_charges_and_volumes_in_PBEsol": "B -2.99 e and 20.2 Å³", "elastic_dipole_eV": {"PBEsol": [10.2, 10.2, 2.2, 0.0, 0.0, -5.3], "r²SCAN": [11.7, 11.7, 3.0, 0.0, 0.0, -6.2], "RPBE": [9.9, 9.9, 2.0, 0.0, 0.0, -4.8]}, "relaxation_volume_Å3": {"PBEsol": 14.8, "r²SCAN": 15.4, "RPBE": 15.4}}, "hop": {"largest_moves_between_its_ends": "B by (2.0, 2.0, 0.0) Å", "barrier_eV": {"PBEsol": 0.88, "r²SCAN": 1.01, "RPBE": 0.83}, "migration_dipole_eV": {"PBEsol": [5.0, 5.0, -3.0, 0.0, 0.0, -5.3], "r²SCAN": [5.4, 5.4, -3.3, 0.0, 0.0, -6.2], "RPBE": [4.9, 4.9, -3.0, 0.0, 0.0, -4.8]}, "migration_volume_Å3": {"PBEsol": 4.5, "r²SCAN": 4.4, "RPBE": 4.8}, "slopes_of_the_barrier": {"meV_per_%_of_biaxial_strain": {"(1 1 1), (1 1 -1)": {"PBEsol": -92, "r²SCAN": -105, "RPBE": -86}, "(1 -1 -1), (1 -1 1)": {"PBEsol": 41, "r²SCAN": 45, "RPBE": 37}}, "meV_per_%_of_strain_under_uniaxial_stress": {"[1 0 0], [0 1 0]": {"PBEsol": -43, "r²SCAN": -47, "RPBE": -42}, "[0 0 1]": {"PBEsol": 65, "r²SCAN": 68, "RPBE": 64}}}, "classical_rates_with_an_assumed_prefactor_of_1e13_per_s": {"at_400_°C": {"log10_of_hops_per_s": {"PBEsol": 6.4, "r²SCAN": 5.4, "RPBE": 6.8}, "factor_at_1_GPa_of_pressure": {"PBEsol": 0.62, "r²SCAN": 0.62, "RPBE": 0.6}, "range_of_the_methods_in_decades": 1.4}}}, "agreement_of_the_methods": "Each of the defect's volumes and slopes has 3 methods. Of the 7 that aren't close to zero, they agree on every sign, and their range is a median 8% of the largest size. With PBEsol on 8×8×8 k-points, the migration volume is 4.5 Å³ against 4.5, which differs by 0% of the host's volume per atom. Its dipole's components change by up to 0.2 eV and its principal values by 0.2, of at most 10.3. The barrier there is 0.87 eV against 0.88, a change of 1%.", "series_in_PBEsol": {"hydrostatic_pressure": {"volume_change_%": [-1.5, 0.0, 1.5], "pressure_GPa": [1.28, 0.0, -1.19], "lowest_form": {"mean_distance_from_B_to_its_6_nearest_Al_Å": [2.128, 2.137, 2.146]}, "saddle": {"mean_distance_from_B_to_its_2_nearest_Al_Å": [1.983, 1.992, 2.0]}, "barrier_eV": [0.917, 0.882, 0.848]}, "biaxial_strain_on_(1 1 1)_unless_another_is_named": {"strain_%": [-2.0, -1.0, 0.0, 1.0, 2.0], "stress_GPa": [-3.16, -1.48, 0.0, 1.28, 2.36], "volume_change_per_unit_strain": 1.12, "lowest_form": {"mean_distance_from_B_to_its_6_nearest_Al_Å": [2.125, 2.13, 2.137, 2.144, 2.151]}, "saddle": {"plane": ["(1 -1 -1)", "(1 -1 -1)", null, "(1 1 1)", "(1 1 1)"], "mean_distance_from_B_to_its_2_nearest_Al_Å": [1.995, 1.993, 1.992, 2.005, 2.017]}, "barrier_eV": [0.795, 0.839, 0.882, 0.799, 0.728]}, "uniaxial_stress_along_[1 0 0]_unless_another_is_named": {"strain_%": [-1.0, 0.0, 1.0], "stress_GPa": [-0.74, 0.0, 0.73], "volume_change_per_unit_strain": 0.3, "lowest_form": {"mean_distance_from_B_to_its_6_nearest_Al_Å": [2.135, 2.137, 2.138]}, "saddle": {"direction": ["[0 0 1]", null, "[1 0 0]"], "mean_distance_from_B_to_its_2_nearest_Al_Å": [1.992, 1.992, 1.994]}, "barrier_eV": [0.813, 0.882, 0.827]}}, "run_times": ["PBEsol relaxation and search for lower states of the perfect supercell, in the DFT code, 2 runs (108 atoms): 37 to 41 s each on 16 vCPUs (AMD EPYC).", "PBEsol relaxation and search for lower states, in the DFT code, 2 runs (109 atoms): 67 to 195 s each on 16 vCPUs (Intel Xeon).", "PBEsol relaxations and searches for lower states under strain of the perfect supercell, in the DFT code, 5 runs (108 atoms): 57 to 175 s each on 16 vCPUs (AMD EPYC).", "PBEsol relaxations and searches for lower states under strain, in the DFT code, 3 runs (109 atoms): 129 to 481 s each on 16 vCPUs (AMD EPYC, Intel Xeon).", "PBEsol saddle search, in the DFT code (109 atoms): 100 s on 16 vCPUs (AMD EPYC).", "PBEsol saddle search and search for lower states, in the DFT code, 2 runs (109 atoms): 198 to 255 s each on 16 vCPUs (AMD EPYC, Intel Xeon).", "PBEsol saddle searches and searches for lower states under strain, in the DFT code, 3 runs (109 atoms): 249 to 855 s each on 16 vCPUs (AMD EPYC).", "r²SCAN relaxation and search for lower states of the perfect supercell, in the DFT code (108 atoms): 38 s on 16 vCPUs (AMD EPYC).", "r²SCAN relaxation and search for lower states, in the DFT code (109 atoms): 92 s on 16 vCPUs (Intel Xeon).", "r²SCAN saddle search and search for lower states, in the DFT code (109 atoms): 255 s on 16 vCPUs (Intel Xeon).", "RPBE relaxation and search for lower states of the perfect supercell, in the DFT code (108 atoms): 37 s on 16 vCPUs (AMD EPYC).", "RPBE relaxation and search for lower states, in the DFT code (109 atoms): 51 s on 16 vCPUs (Intel Xeon).", "RPBE saddle search and search for lower states, in the DFT code (109 atoms): 131 s on 16 vCPUs (AMD EPYC)."]}